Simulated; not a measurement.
{"material": "amorphous Si₅₇Al₃₄Y₉ oxide", "family": "silicate glasses and oxynitrides", "design": {"base": "Si", "second": "Y", "second_percent": 9, "third": "Al", "third_percent": 34, "fourth": null, "fourth_percent": 0, "nitrogen": 0}, "nominal_atomic_percent": {"Al": 12.21, "O": 64.09, "Si": 20.47, "Y": 3.23}, "method": "One cell of this glass, which learned potentials quenched from the melt and DFT then relaxed. One cell's values scatter about the glass's. Springs kept the hot anions from pairing. So fast a quench leaves more disorder than a real glass has, and the composition may really crystallise or unmix. VASP then calculated the cells in r²SCAN+rVV10 at one k-point, without spin. A cell counts as relaxed if no force is over 0.15 eV/Å. A learned potential proposes how the ions follow a strain or a field, and directions in which it slides are pinned. That can leave one cell's modulus a fifth too high. The moduli are Voigt's averages, an upper bound. Neighbours are counted within 1.32 times the cation's usual distance to its three nearest anions, and their means are over the cations. The mean bond length averages each kind of bond's median. The formation energy is from the elements' crystals and molecules, whose runs had their own cutoff and k-meshes, with no correction. The electrons' responses are plain r²SCAN's. The spectrum is of independent electrons on a finer mesh, with the empty bands raised by HSE06's shift. Tauc's line is fitted where α is 30,000 to 200,000 per cm, and no gap is given where it ends well below the cells' lowest transitions. The index is at 633 nm, from ε∞ in a finite field, with that spectrum's dispersion.", "check_against_measurements": {"summary": "Against measurements on dense films and bulk glasses of oxides and oxynitrides, this method's mean error, and its root-mean-square error in a change, were: density 1% low and 5% (45 cases); Young's modulus 18% low and 21% (29 cases); index 1% high and 3% (34 cases); dielectric constant κ 3% low and 37% (76 cases); Tauc gap 13% low and 23% (31 cases, and 1 with no value). Over amorphous materials of all sorts, they were 1% high and 2% for 50 bond lengths, and 1% high and 13% for 53 coordination numbers. No formation energy or thermal conductivity was compared.", "properties": {"density": {"bar": "met", "least_change_taken_as_resolved": "12%"}, "Young's modulus": {"bar": "missed, with an error in a change of 21% (23% among films), against a bar of 11% and 64% for predicting no change", "least_change_taken_as_resolved": "26%"}, "refractive index": {"bar": "missed, with an error in a change of 4.1% among films, against a bar of 3.5% and 19% for predicting no change", "least_change_taken_as_resolved": "7%"}, "dielectric constant κ": {"bar": "missed, with an error in a change of 37% (45% among films), against a bar of 15% and 90% for predicting no change", "least_change_taken_as_resolved": "57%"}, "Tauc gap": {"bar": "missed, with an error in a change of 23%, against a bar of 9% and 39% for predicting no change", "least_change_taken_as_resolved": "26%"}, "mean bond length": {"bar": "missed, with an error in a change of 2.7% among films, against a bar of 2% and 22% for predicting no change", "least_change_taken_as_resolved": "4%"}, "mean coordination number": {"bar": "missed, with an error in a change of 13% (15% among films), against a bar of 10% and 69% for predicting no change", "least_change_taken_as_resolved": "17%"}}}, "atoms_in_the_cell": {"Al": 12, "O": 66, "Si": 21, "Y": 4}, "density_g_per_cm3": 2.854, "youngs_modulus_gpa": 78.817, "mean_coordination": 4.243, "mean_bond_length_angstrom": 1.778, "formation_energy_ev_per_atom": -3.106, "bulk_modulus_gpa": 54.979, "shear_modulus_gpa": 31.25, "failures": [], "structure_from_the_learned_potential": {"cubic_cell_side_angstrom": 11.144, "positions_angstrom": {"Al": [[2.184, 9.786, 3.139], [5.316, 1.053, 1.529], [6.299, 7.3, 9.642], [9.005, 10.422, 7.765], [7.05, 3.318, 0.63], [10.315, 3.318, 8.201], [0.496, 0.135, 5.69], [4.295, 4.159, 10.702], [8.574, 1.311, 2.17], [9.506, 1.527, 5.803], [5.578, 1.5, 9.378], [6.606, 0.652, 6.379]], "O": [[9.516, 2.841, 9.696], [3.01, 1.228, 9.139], [9.244, 9.041, 10.72], [7.081, 3.918, 7.31], [6.92, 1.821, 1.717], [7.168, 8.365, 8.545], [5.374, 8.263, 6.559], [1.711, 5.674, 9.409], [4.661, 4.558, 6.832], [3.475, 7.281, 8.308], [5.75, 10.956, 9.972], [1.668, 9.392, 1.606], [2.341, 4.857, 5.677], [1.519, 10.421, 4.582], [6.003, 5.869, 8.723], [8.774, 8.374, 3.854], [3.287, 10.179, 10.775], [2.327, 7.796, 10.75], [9.269, 1.309, 0.488], [2.593, 3.135, 7.501], [7.87, 7.578, 6.124], [5.217, 10.344, 1.347], [4.526, 1.598, 0.036], [5.159, 8.378, 10.441], [5.547, 4.175, 0.865], [9.708, 3.015, 6.626], [9.146, 2.566, 3.344], [0.032, 3.956, 4.49], [3.621, 5.708, 3.572], [7.716, 8.913, 1.549], [3.86, 9.798, 3.568], [9.465, 6.939, 1.161], [7.397, 6.957, 10.923], [4.025, 5.84, 10.527], [10.81, 7.247, 9.783], [0.542, 2.245, 8.748], [5.125, 3.419, 9.237], [0.38, 2.449, 2.222], [7.824, 1.597, 5.605], [10.942, 1.429, 4.688], [3.081, 7.376, 5.623], [2.72, 3.3, 10.845], [5.971, 3.466, 4.125], [1.703, 0.782, 6.805], [10.115, 9.231, 8.251], [10.823, 4.957, 11.055], [8.729, 10.932, 2.975], [1.683, 1.018, 0.287], [5.145, 7.765, 2.315], [6.469, 9.718, 3.609], [9.662, 6.062, 4.863], [3.68, 2.57, 5.219], [4.389, 1.627, 2.862], [7.436, 10.157, 6.752], [5.604, 1.163, 7.658], [10.493, 5.161, 2.474], [7.103, 2.194, 10.309], [1.075, 6.448, 4.125], [8.443, 4.335, 0.968], [7.259, 5.994, 4.079], [8.62, 0.453, 8.98], [10.579, 4.995, 8.394], [3.243, 9.581, 7.022], [10.067, 0.008, 6.496], [0.628, 9.686, 10.299], [5.465, 0.814, 5.016]], "Si": [[8.623, 1.571, 10.112], [4.893, 9.889, 10.76], [3.364, 3.801, 6.286], [1.958, 9.31, 0.002], [10.926, 5.482, 3.992], [2.592, 6.121, 4.709], [0.12, 5.739, 9.609], [8.421, 7.96, 0.451], [7.988, 9.519, 3.011], [2.934, 6.695, 9.742], [3.772, 8.08, 6.93], [10.78, 2.666, 3.579], [1.926, 1.812, 8.07], [4.981, 2.21, 4.243], [6.905, 8.54, 7.005], [2.933, 1.676, 10.736], [9.7, 5.355, 1.086], [5.182, 9.278, 2.71], [5.771, 4.457, 8.049], [10.507, 8.82, 9.734], [8.344, 7.043, 4.68]], "Y": [[5.501, 5.672, 2.684], [0.202, 2.553, 0.11], [3.532, 11.1, 5.701], [7.802, 3.911, 5.37]]}}, "structure_relaxed_by_dft": {"cubic_cell_side_angstrom": 11.06, "positions_angstrom": {"Al": [[2.125, 9.511, 3.178], [5.286, 1.037, 1.53], [6.231, 7.22, 9.634], [8.941, 10.437, 7.574], [6.999, 3.282, 0.649], [10.157, 3.24, 8.003], [0.474, 0.108, 5.615], [4.209, 4.072, 10.67], [8.574, 1.332, 2.186], [9.375, 1.537, 5.354], [5.487, 1.456, 9.321], [6.49, 0.64, 6.327]], "O": [[9.39, 2.834, 9.551], [2.942, 1.168, 9.08], [9.121, 8.99, 10.526], [7.116, 3.826, 7.429], [6.898, 1.795, 1.757], [7.102, 8.274, 8.539], [5.383, 8.087, 6.494], [1.652, 5.586, 9.297], [4.723, 4.463, 6.771], [3.453, 7.146, 8.237], [5.704, 10.837, 9.897], [1.599, 9.244, 1.619], [2.357, 4.977, 5.782], [1.482, 10.173, 4.615], [5.942, 5.784, 8.74], [8.748, 8.331, 3.859], [3.233, 10.104, 10.747], [2.248, 7.718, 10.643], [9.188, 1.325, 0.479], [2.586, 3.099, 7.459], [7.902, 7.513, 6.151], [5.192, 10.255, 1.358], [4.472, 1.55, 0.04], [5.054, 8.273, 10.383], [5.481, 4.097, 0.89], [9.639, 2.946, 6.382], [9.17, 2.483, 3.534], [0.245, 3.996, 4.419], [3.681, 5.677, 3.64], [7.745, 8.981, 1.545], [3.814, 9.67, 3.554], [9.436, 6.958, 1.135], [7.291, 6.924, 10.962], [3.929, 5.749, 10.507], [10.673, 7.205, 9.544], [0.479, 2.199, 8.613], [5.036, 3.352, 9.203], [0.302, 2.587, 2.079], [7.673, 1.592, 5.55], [0.031, 1.437, 4.556], [3.045, 7.478, 5.573], [2.637, 3.211, 10.781], [5.918, 3.454, 4.084], [1.676, 0.727, 6.744], [10.072, 9.266, 8.073], [10.678, 4.956, 10.912], [8.753, 10.909, 3.073], [1.587, 0.953, 0.302], [5.2, 7.693, 2.328], [6.45, 9.694, 3.62], [9.706, 6.062, 4.875], [3.58, 2.644, 5.125], [4.306, 1.636, 2.806], [7.333, 10.072, 6.695], [5.489, 1.152, 7.602], [10.414, 5.184, 2.468], [7.011, 2.158, 10.258], [1.152, 6.501, 4.039], [8.368, 4.316, 1.031], [7.28, 5.94, 4.103], [8.538, 0.454, 8.868], [10.446, 4.914, 8.23], [3.385, 9.552, 7.138], [9.891, 0.046, 6.214], [0.591, 9.618, 10.189], [5.333, 0.82, 4.971]], "Si": [[8.529, 1.557, 10.012], [4.837, 9.792, 10.704], [3.342, 3.814, 6.262], [1.891, 9.226, 0.014], [10.933, 5.505, 3.954], [2.624, 6.159, 4.719], [0.055, 5.687, 9.436], [8.362, 7.963, 0.45], [7.979, 9.502, 3.045], [2.873, 6.599, 9.671], [3.794, 8.025, 6.927], [10.859, 2.709, 3.545], [1.893, 1.771, 7.99], [4.883, 2.225, 4.191], [6.88, 8.449, 6.994], [2.866, 1.576, 10.683], [9.624, 5.36, 1.077], [5.171, 9.207, 2.724], [5.751, 4.37, 8.062], [10.399, 8.785, 9.555], [8.363, 6.995, 4.699]], "Y": [[5.529, 5.602, 2.688], [0.199, 2.577, 11.045], [3.469, 10.947, 5.658], [7.684, 3.892, 5.425]]}}, "run_times": ["melt and quench on the learned potential PET-MAD-S 1.6 (with VASP's single points, to correct its pressure), 6 runs (103 atoms): 3,247 to 7,790 s each on 4 vCPUs (AMD EPYC, Intel Xeon).", "r²SCAN+rVV10 relaxation in VASP, 6 runs (103 atoms): 328 to 779 s each on 16 vCPUs (AMD EPYC, Intel Xeon).", "r²SCAN response to a field in VASP, 4 runs (103 atoms): 1,106 to 2,742 s each on 16 vCPUs (AMD EPYC).", "r²SCAN+rVV10 force constants in VASP, 4 runs (103 atoms): 347 to 808 s each on 16 vCPUs (AMD EPYC, Intel Xeon).", "r²SCAN+rVV10 elastic constants in VASP, 6 runs (103 atoms): 733 to 2,165 s each on 16 vCPUs (AMD EPYC, Intel Xeon).", "HSE06 levels in VASP, 4 runs (103 atoms): 85 to 209 s each on 16 vCPUs (AMD EPYC, Intel Xeon).", "r²SCAN optical spectrum in VASP, 4 runs (103 atoms): 322 to 644 s each on 16 vCPUs (AMD EPYC, Intel Xeon)."]}